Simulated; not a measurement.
{"conductor": "Ru2Al3 (Os2Al3 type)", "space_group": "I4/mmm (139)", "shape": "a free-standing wire along [110]", "atoms_in_the_bare_cut's_repeat": "Al6Ru4", "nominal_diameter_nm_at_r²SCAN's_lattice": 0.63, "series": ["The wires of Ru2Al3 (Os2Al3 type) along [110]"], "about": "The ballistic conductance counts the channels that are open along the current, with the atoms at rest. It's the most that this perfect periodic structure could pass, with ideal contacts, and isn't a resistivity: a real line conducts far less once it's longer than a mean free path, and roughness can scatter its surface's states most.", "method": "Plane-wave PAW DFT in VASP, in r²SCAN, PBEsol and RPBE, at 450 eV, with the datasets Al and Ru_pv, about 11 Å of vacuum and no dipole correction. The structure is r²SCAN's, and in PBEsol and RPBE it's scaled evenly to that method's own bulk volume, without being relaxed again. The self-consistent run, which gives the work function, has a Gaussian smearing of 0.06 eV, and k-points that span 60 Å or more. In its fixed potential we took the bands and their slopes at 60 k-points in r²SCAN, on a mesh that is 4 times as fine near the Fermi level. Our own script then continued each level linearly across its cell of that mesh, found the chemical potential at 300 K, and averaged the number of open channels over the electrons' energies. The bulk's values are calculated likewise, along the same direction. The nominal diameter and cross-section are those of a cylinder that holds the conductor's atoms at the bulk's mean volume for an atom. The excess energy is at 0 K, over as much of the bulk crystal as its atoms make. 1 fΩ m² is 10⁻¹⁵ Ω m², and one quantum is 77.5 µS.", "structure_found_by": "Of the round cuts of about this diameter through the crystal, we took the one that breaks the fewest bonds for its girth and keeps near the formula, by a count of bonds and not by DFT. It keeps r²SCAN's bulk lattice along its axis, in the shortest repeat. PBEsol relaxed all its atoms, both as cut and from a shaken start with no symmetry. The shaken one ended no lower, to within 5 meV, so r²SCAN then relaxed the other. Longer repeats and other packings weren't searched, so it needn't be the lowest form, and a real wire might reconstruct or break up. r²SCAN's relaxation has 0.1 eV of smearing, and k-points that span 80 Å or more. With those it also tried a start with parallel moments and one with mixed signs. The cell is 0.114 eV lower with moments, so it was relaxed again with them, and the other methods start from those. Each method's final run also started from larger moments, whose state is taken, with no further relaxation, if it's over 3 meV lower. r²SCAN was also searched again with its final run's settings, from parallel and mixed moments, and the lowest settled state is taken if it's over 3 meV lower, in that method alone and with no further relaxation. Another magnetic order may be lower still.", "tests": "Our sums gave free electrons' exact conductance within 1% in one, two and three dimensions, but they can miscount at a node or a small gap, usually upwards, unless the mesh there is very fine. Several metals' bulk conductances are within about 1% of those that a second code, our DFT code, gave by another method, and CoSi's and CuAl2's within 3%. A finer mesh moved most tested bulks' by at most about 1%. In six wires, of Cu, Ru, Mo, NiAl, CoSi and NbAs, a cutoff of 600 eV, 5 Å more vacuum or denser k-points in the self-consistent run moved r²SCAN's conductance by at most 1.3%, its excess energy by 0.2% and its work function by 0.09 eV (2%). Two other settings matter more. ", "lab_check": "The conductance hasn't been checked against measurements. The work functions missed our check, on 24 clean faces of ten elements, in films of 1.5 nm or more, against Derry, Kern and Worth's recommended values (as arXiv:1902.07811 quotes them). On average r²SCAN's were 0.28 eV (5.9%) off, PBEsol's 0.20 eV (4.2%) and RPBE's 0.41 eV (8.7%), mostly too low, where our mark was 5%. Their changes between faces were 38 to 43% off, against a mark of 35%, though about 89% had the right sign.", "doubts": ["Some of these results are doubtful; see the notes after them."], "results": {"r²SCAN": {"ballistic_conductance_along": {"[110]": {"in_quanta_of_2e2_over_h": 2.88, "per_area_of_the_cross_section_per_fOhm_m2": 0.72, "the_bulk's_per_fOhm_m2": 0.514, "over_the_bulk's": 1.4, "quanta_with_the_chemical_potential_shifted_by_eV": {"-0.2": 4.62, "-0.1": 3.87, "+0.1": 4.03, "+0.2": 5.01}, "percent_in_the_up_spin": 38, "conductivity_over_the_bulk's_if_all_states_had_one_lifetime": 1.26}}, "density_of_states_at_the_chemical_potential_per_eV_and_atom_of_the_conductor": 0.468, "the_bulk's_density_of_states": 0.234, "work_function_eV": 4.36, "excess_energy_eV_per_atom": 1.369, "excess_energy_per_nominal_surface_J_m2": 2.55, "moments_in_the_atoms'_spheres_muB": {"least": -0.01, "most": 0.47, "sum": 1.84}}, "PBEsol": {"lengths_scaled_by": 0.9988, "ballistic_conductance_along": {"[110]": {"in_quanta_of_2e2_over_h": 4.79, "per_area_of_the_cross_section_per_fOhm_m2": 1.2, "the_bulk's_per_fOhm_m2": 0.518, "over_the_bulk's": 2.31, "quanta_with_the_chemical_potential_shifted_by_eV": {"-0.2": 4.86, "-0.1": 4.7, "+0.1": 4.69, "+0.2": 4.78}, "percent_in_the_up_spin": 46, "conductivity_over_the_bulk's_if_all_states_had_one_lifetime": 1.59}}, "density_of_states_at_the_chemical_potential_per_eV_and_atom_of_the_conductor": 1.03, "the_bulk's_density_of_states": 0.255, "work_function_eV": 4.37, "excess_energy_eV_per_atom": 1.398, "excess_energy_per_nominal_surface_J_m2": 2.61, "moments_in_the_atoms'_spheres_muB": {"least": 0.0, "most": 0.29, "sum": 1.16}}, "RPBE": {"lengths_scaled_by": 1.0128, "ballistic_conductance_along": {"[110]": {"in_quanta_of_2e2_over_h": 3.52, "per_area_of_the_cross_section_per_fOhm_m2": 0.855, "the_bulk's_per_fOhm_m2": 0.501, "over_the_bulk's": 1.71, "quanta_with_the_chemical_potential_shifted_by_eV": {"-0.2": 4.78, "-0.1": 4.09, "+0.1": 4.7, "+0.2": 5.66}, "percent_in_the_up_spin": 49, "conductivity_over_the_bulk's_if_all_states_had_one_lifetime": 1.29}}, "density_of_states_at_the_chemical_potential_per_eV_and_atom_of_the_conductor": 0.849, "the_bulk's_density_of_states": 0.265, "work_function_eV": 4.25, "excess_energy_eV_per_atom": 1.183, "excess_energy_per_nominal_surface_J_m2": 2.15, "moments_in_the_atoms'_spheres_muB": {"least": 0.0, "most": 0.38, "sum": 1.52}}, "PBEsol+SOC": {"no_result": "It's magnetic in PBEsol, and we added spin–orbit coupling only where there are no moments."}}, "agreement_on_the_conductance_per_area": {"[110]": {"range_across_methods_as_percent_of_their_mean": 52, "it_is": "above the bulk's in every method"}}, "inside_the_wire": {"about": "In r²SCAN. The shares of the conductance along [110] weigh each state by its projections on the atoms' spheres, which favour d orbitals.", "a_bond_joins_atoms_of_the_ideal_cut_within_A": 3.18, "percent_of_the_bulk's_bonds_lost": 43, "mean_change_in_a_bond's_length_percent": -2.4, "widest_distance_across_between_nuclei_A": 5.7, "percent_of_atoms_that_lost_a_bond": 100, "percent_of_the_conductance_on_those": 100}, "structure_in_r²SCAN": {"repeat_A": [[4.3502, 0.0, 0.0]], "currents'_directions": {"[110]": [1.0, 0.0, 0.0]}, "atoms_A": [["Al", 0.0, 3.213, 7.361], ["Al", 2.175, 5.287, 7.361], ["Ru", 2.175, 3.174, 8.813], ["Ru", 2.175, 3.174, 5.909], ["Ru", 0.0, 5.326, 8.813], ["Ru", 0.0, 5.326, 5.91], ["Al", 0.0, 3.246, 10.017], ["Al", 0.0, 3.247, 4.705], ["Al", 2.175, 5.253, 10.017], ["Al", 2.175, 5.254, 4.705]], "their_moments_muB": [-0.01, -0.01, 0.45, 0.45, 0.45, 0.45, -0.02, -0.02, -0.02, -0.02]}, "notes_on_the_results": {"doubts": ["It has moments in r²SCAN, unlike the bulk in these runs. r²SCAN tends to overestimate a metal's moments, so they may be too large or spurious."]}, "run_times": ["r²SCAN relaxation of a bulk crystal, in VASP, 2 runs (5 atoms): 352 to 888 s each on 16 vCPUs (Intel Xeon).", "r²SCAN bands of a bulk crystal, in VASP (5 atoms): 6,323 s on 32 vCPUs (AMD EPYC).", "PBEsol relaxation of a bulk crystal, in VASP, 2 runs (5 atoms): 86 to 304 s each on 16 vCPUs (AMD EPYC, Intel Xeon).", "PBEsol bands of a bulk crystal, in VASP (5 atoms): 2,374 s on 32 vCPUs (AMD EPYC).", "RPBE relaxation of a bulk crystal, in VASP, 2 runs (5 atoms): 254 to 398 s each on 16 vCPUs (AMD EPYC).", "RPBE bands of a bulk crystal, in VASP (5 atoms): 2,535 s on 32 vCPUs (AMD EPYC).", "PBEsol bands with spin–orbit coupling of a bulk crystal, in VASP (5 atoms): 25,404 s on 32 vCPUs (AMD EPYC).", "PBEsol relaxation of a wire, in VASP, 2 runs (10 atoms): 91 to 96 s each on 16 vCPUs (AMD EPYC, Intel Xeon).", "r²SCAN relaxation of a wire, in VASP, 2 runs (10 atoms): 265 to 881 s each on 16 vCPUs (AMD EPYC, Intel Xeon).", "r²SCAN single point of a wire, in VASP, 5 runs (10 atoms): 299 to 542 s each on 16 vCPUs (AMD EPYC, Intel Xeon).", "r²SCAN bands of a wire, in VASP (10 atoms): 1,901 s on 16 vCPUs (AMD EPYC).", "r²SCAN single point of a bulk crystal, in VASP (5 atoms): 1,081 s on 16 vCPUs (AMD EPYC).", "PBEsol bands of a wire, in VASP (10 atoms): 633 s on 16 vCPUs (AMD EPYC).", "PBEsol single point of a wire, in VASP (10 atoms): 104 s on 16 vCPUs (Intel Xeon).", "PBEsol single point of a bulk crystal, in VASP (5 atoms): 462 s on 16 vCPUs (AMD EPYC).", "RPBE bands of a wire, in VASP (10 atoms): 539 s on 16 vCPUs (AMD EPYC).", "RPBE single point of a wire, in VASP (10 atoms): 85 s on 16 vCPUs (Intel Xeon).", "RPBE single point of a bulk crystal, in VASP (5 atoms): 379 s on 16 vCPUs (AMD EPYC)."]}